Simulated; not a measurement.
{"formula": "Ba3As2P", "space_group": "P-62m", "property": "phonon spectrum", "method": {"name": "harmonic phonons by finite displacements in r²SCAN+rVV10", "program": "The DFT code for the forces and phonopy 4.13 for the interpolation, with our own scripts for the force constants and sums", "known_error": "In our tests of r²SCAN on insulators without moments, the highest optical frequency at Γ, without any longitudinal shift, was typically 1.3% from the measured one (91 crystals) and the entropy at 298 K 1.2% (62), with nine in ten within about 6 and 4%, but one soft polar mode was 30% too low."}, "notes": ["The force constants are from frozen waves at 4 distinct wavevectors, on a superlattice that is at least 12 Å across.", "The LO–TO splitting is from Born charges and ε∞ found by perturbation theory with r²SCAN.", "The sums over the modes are given whether or not the crystal survives to each temperature, and leave out anharmonicity and thermal expansion.", "An instability between the calculated wavevectors could be missed, as could a weak one to a uniform strain.", "The Debye temperature is that of a Debye spectrum with the same mean frequency, and can lie far from the usual one, which rests on the sound waves.", "The dispersion's lines are in the reciprocal axes of the conventional cell, and run from Γ up to the wave that doubles the primitive cell. A point with * is interpolated, which is least sure for the lowest branches, and can make a real mode imaginary. At ζ = 0 the longitudinal modes have their shift for that direction."], "caution": "The crystal's structure or ground state is in some doubt; see the notes after the results.", "structure": {"cell": {"a": 8.61, "c": 6.492}, "sites": [["Ba", "3f", 0.2983, 0, 0], ["Ba", "3g", 0.6453, 0, 0.5], ["As", "4h", "1/3", "2/3", 0.1951], ["P", "2e", 0, 0, 0.3267]], "relaxed_in": "r²SCAN+rVV10", "starting_structure": "a calculated one from the Open Quantum Materials Database"}, "values": {"has_imaginary_modes": false, "highest_frequency_cm-1": 417, "optical_frequencies_at_gamma_cm-1": [71, 71, 76, 76, 77, 81, 81, 83, 84, 84, 84, 92, 92, 92, 109, 109, 110, 113, 116, 118, 118, 133, 133, 140, 140, 148, 151, 151, 185, 185, 214, 217, 416], "frequencies_at_zone_boundary_cm-1": {"M": [41, 46, 47, 48, 50, 66, 70, 71, 76, 80, 82, 84, 87, 90, 90, 92, 93, 93, 95, 109, 113, 119, 120, 120, 137, 140, 142, 149, 150, 151, 160, 186, 207, 215, 216, 416], "L": [45, 53, 54, 55, 59, 66, 68, 68, 69, 69, 71, 71, 90, 93, 94, 102, 103, 107, 110, 111, 121, 122, 126, 132, 134, 136, 140, 140, 162, 162, 168, 182, 184, 219, 220, 417], "A": [52, 52, 61, 61, 65, 68, 68, 69, 69, 77, 79, 79, 84, 84, 89, 92, 95, 100, 106, 121, 121, 127, 129, 129, 132, 132, 140, 140, 162, 162, 174, 181, 181, 218, 223, 417]}, "dispersion_cm-1": {"(ζ, 0, 0)": {"ζ = 0": [0, 0, 0, 71, 71, 76, 76, 77, 81, 81, 83, 84, 85, 85, 92, 92, 92, 109, 109, 110, 113, 116, 118, 118, 133, 136, 140, 148, 151, 151, 153, 185, 210, 214, 217, 416], "ζ = 1/4*": [20, 25, 39, 64, 66, 69, 70, 74, 78, 79, 81, 83, 85, 89, 90, 92, 93, 101, 107, 109, 114, 117, 118, 119, 136, 139, 140, 148, 150, 151, 156, 186, 209, 215, 217, 416], "ζ = 1/2": [41, 46, 47, 48, 50, 66, 70, 71, 76, 80, 82, 84, 87, 90, 90, 92, 93, 93, 95, 109, 113, 119, 120, 120, 137, 140, 142, 149, 150, 151, 160, 186, 207, 215, 216, 416]}, "(ζ, ζ, 0)": {"ζ = 0": [0, 0, 0, 71, 71, 76, 76, 77, 81, 81, 83, 84, 85, 85, 92, 92, 92, 109, 109, 110, 113, 116, 118, 118, 133, 136, 140, 148, 151, 151, 153, 185, 210, 214, 217, 416], "ζ = 1/3*": [36, 42, 42, 53, 53, 53, 78, 78, 78, 84, 85, 85, 85, 87, 87, 94, 94, 96, 98, 98, 108, 115, 115, 122, 139, 144, 144, 149, 150, 150, 156, 198, 198, 216, 216, 416], "ζ = 1/2": [41, 46, 47, 48, 50, 66, 70, 71, 76, 80, 82, 84, 87, 90, 90, 92, 93, 93, 95, 109, 113, 119, 120, 120, 137, 140, 142, 149, 150, 151, 160, 186, 207, 215, 216, 416]}, "(0, 0, ζ)": {"ζ = 0": [0, 0, 0, 71, 71, 76, 76, 77, 81, 81, 83, 84, 84, 85, 92, 92, 103, 109, 109, 113, 116, 117, 118, 118, 133, 133, 140, 140, 151, 151, 175, 185, 185, 214, 217, 416], "ζ = 1/4*": [30, 30, 45, 69, 69, 69, 72, 72, 76, 76, 81, 81, 85, 86, 86, 94, 104, 108, 110, 116, 116, 119, 124, 124, 133, 133, 140, 140, 156, 156, 175, 183, 183, 216, 220, 416], "ζ = 1/2": [52, 52, 61, 61, 65, 68, 68, 69, 69, 77, 79, 79, 84, 84, 89, 92, 95, 100, 106, 121, 121, 127, 129, 129, 132, 132, 140, 140, 162, 162, 174, 181, 181, 218, 223, 417]}}, "density_of_states": {"bin_width_cm-1": 25, "percent_of_modes": [1, 5, 20, 20, 18, 13, 8, 5, 6, 0, 0, 0, 0, 0, 0, 0, 3]}, "mean_frequency_cm-1": 119, "mean_frequency_by_element_cm-1": {"Ba": 87, "As": 125, "P": 203}, "debye_temperature_of_the_mean_frequency_K": 228, "widest_gap_cm-1": 193, "branch_groups": [{"branches": 35, "range_cm-1": [0, 223], "kinetic_energy_percent": {"Ba": 51, "As": 34, "P": 14}}, {"branches": 1, "range_cm-1": [416, 417], "kinetic_energy_percent": {"P": 100}}], "zero_point_energy_meV_per_atom": 22.1, "vibrational_free_energy_meV_per_atom": {"50 K": 21, "100 K": 14, "200 K": -13, "298 K": -51, "600 K": -214, "1000 K": -490}, "vibrational_entropy_J_per_K_mol_atoms": {"50 K": 6.9, "100 K": 18.0, "200 K": 33.0, "298 K": 42.5, "600 K": 59.6, "1000 K": 72.3}, "isochoric_heat_capacity_J_per_K_mol_atoms": {"50 K": 12.0, "100 K": 19.5, "200 K": 23.2, "298 K": 24.1, "600 K": 24.7, "1000 K": 24.9}, "isochoric_specific_heat_at_298_K_J_per_g_K": 0.244, "mean_on_site_force_constant_N_per_m": {"Ba": 69, "As": 80, "P": 93}, "rms_displacement_along_one_axis_at_298_K_Å": {"Ba": 0.107, "As": 0.113, "P": 0.115}, "rms_displacement_along_one_axis_at_0_K_Å": {"Ba": 0.04, "As": 0.047, "P": 0.058}, "rms_displacement_by_axis_at_298_K_Å": {"Ba": {"c": 0.108, "perpendicular to c": 0.107}, "As": {"c": 0.106, "perpendicular to c": 0.116}, "P": {"c": 0.101, "perpendicular to c": 0.122}}}, "ground_state": {"method": "r²SCAN+rVV10", "program": "dft", "energy_above_hull_meV_per_atom": 9, "magnetic_order": "none"}, "notes_on_the_results": {"notes": ["The optical frequencies at Γ are without the shift of the longitudinal modes, which takes none above the highest.", "The zone's boundary is listed only where a wave doubles the cell. The softest mode there has 64% of its kinetic energy on Ba and 35% on As, and moves the atoms mostly perpendicular to c.", "The remaining notes are on the crystal's structure and ground state.", "At its size, the gap in r²SCAN+rVV10 is typically 20 to 40% too narrow, by our tests, and can be under half the real one."]}, "run_times": {"this_property": ["r²SCAN+rVV10 single point, 34 runs: from 16 s (12 atoms, 288 k-points) to 1.8 min (24 atoms, 144 k-points) on 16 vCPUs (AMD EPYC), summing to 42 min.", "r²SCAN DFPT permittivity and Born charges with their ground state (12 atoms, 150 k-points, 288-point k-mesh for the density and further k-points of its own for the field's response): 86 s on 16 vCPUs (AMD EPYC).", "phonopy, phonon spectrum and thermal properties from given force constants (12 atoms): 3 s on 4 vCPUs (AMD EPYC).", "phonopy, phonon density of states from given force constants (12 atoms): 2 s on 4 vCPUs (AMD EPYC).", "phonopy, phonon dispersion from given force constants (12 atoms): 2 s on 4 vCPUs (AMD EPYC).", "Together these used 11 vCPU-hours."]}}